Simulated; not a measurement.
{"formula": "Na2MoTe4O12", "space_group": "C2/c", "property": "electric field gradients and quadrupole couplings", "method": {"name": "r²SCAN", "program": "dft", "known_error": "In our tests on 74 crystals, 83 quadrupole couplings of various elements lay typically 10% from the measured ones, and within 25% four times in five, though small ones can be far off."}, "notes": ["The gradients are for atoms at rest. Vzz is the tensor's principal value of largest size. A coupling is the size of eQVzz/h, for the isotope's tabulated quadrupole moment Q (Stone, IAEA, INDC(NDS)-0833, 2021). A site's number counts its element's sites in the structure's order.", "Spin–orbit coupling is left out, which can move the gradients at and beside Te. In our tests it moved some heavy elements' by next to nothing, and Bi's in Bi₂Se₃ by over half.", "The remaining notes are on the crystal's structure and ground state.", "The gap in r²SCAN is typically 20 to 30% too narrow, by our tests."], "caution": "Some of these results are doubtful; see the notes after them.", "values": {"sites": {"Na": {"Vzz_1e21_V_per_m2": 1.01, "asymmetry": 0.67, "Vzz_axis": "at 86° to its shortest bond (to O)", "isotope": "23Na", "quadrupole_coupling_size_MHz": 2.54, "highest_NQR_line_MHz": 1.36}, "Mo": {"Vzz_1e21_V_per_m2": -4.34, "asymmetry": 0.64, "isotope": "95Mo", "quadrupole_coupling_size_MHz": 2.31, "highest_NQR_line_MHz": 0.649}, "Te1": {"Vzz_1e21_V_per_m2": -49.7, "asymmetry": 0.4}, "Te2": {"Vzz_1e21_V_per_m2": -54.7, "asymmetry": 0.19}, "O1": {"Vzz_1e21_V_per_m2": 12.0, "asymmetry": 0.17, "isotope": "17O", "quadrupole_coupling_size_MHz": 7.44, "highest_NQR_line_MHz": 2.22}, "O2": {"Vzz_1e21_V_per_m2": 2.99, "asymmetry": 0.92, "isotope": "17O", "quadrupole_coupling_size_MHz": 1.85, "highest_NQR_line_MHz": 0.496}, "O3": {"Vzz_1e21_V_per_m2": 8.44, "asymmetry": 0.51, "isotope": "17O", "quadrupole_coupling_size_MHz": 5.22, "highest_NQR_line_MHz": 1.5}, "O4": {"Vzz_1e21_V_per_m2": 11.5, "asymmetry": 0.43, "isotope": "17O", "quadrupole_coupling_size_MHz": 7.09, "highest_NQR_line_MHz": 2.06}, "O5": {"Vzz_1e21_V_per_m2": 10.4, "asymmetry": 0.74, "isotope": "17O", "quadrupole_coupling_size_MHz": 6.44, "highest_NQR_line_MHz": 1.78}, "O6": {"Vzz_1e21_V_per_m2": 11.6, "asymmetry": 0.41, "isotope": "17O", "quadrupole_coupling_size_MHz": 7.17, "highest_NQR_line_MHz": 2.08}}}, "structure": {"cell": {"a": 17.352, "b": 5.812, "c": 11.321, "beta": 104.97}, "sites": [["Na", "8f", 0.21, 0.2315, 0.2629], ["Mo", "4e", 0, 0.3359, 0.25], ["Te", "8f", 0.0958, 0.2229, 0.5952], ["Te", "8f", 0.1559, 0.3227, 0.9332], ["O", "8f", 0.0128, 0.3763, 0.6347], ["O", "8f", 0.0244, 0.1498, 0.1449], ["O", "8f", 0.1097, 0.3997, 0.3387], ["O", "8f", 0.1598, 0.1522, 0.7514], ["O", "8f", 0.1624, 0.4921, 0.5889], ["O", "8f", 0.2428, 0.0753, 0.073]], "relaxed_in": "r²SCAN", "starting_structure": "a measured one from the Crystallography Open Database"}, "ground_state": {"method": "r²SCAN", "program": "dft", "energy_above_hull_meV_per_atom": 0, "magnetic_order": "none"}, "notes_on_the_results": {"notes": ["Where the asymmetry is near 1, Vzz's sign and axis say little."]}, "run_times": {"this_property": ["r²SCAN single point with electric field gradients (38 atoms, 80 k-points): 20 s on 16 vCPUs (AMD EPYC)."]}}